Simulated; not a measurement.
{"formula": "Cu2CdSnS4", "space_group": "Pmn2_1", "property": "point defect", "of": {"defect": "Al on Sn's site"}, "method": {"name": "r²SCAN supercell at one k-point, searched from several starting structures in PBEsol, corrected for its size, and set against HSE06's band edges", "program": "VASP 6.6.1, with our DFT code for the band edges and the permittivity, and pydefect 0.10.1 for the correction", "known_error": "Twenty-four acceptors' levels were 0.26 eV from measured ones on average, and mostly too deep; formation energies were 0.5 eV off for Schottky and Frenkel pairs, nearly all in halides, and a like calculation of neutral oxygen vacancies was 0.8 eV off."}, "notes": ["Charges from +1 to −1 were calculated, in a supercell of 64 atoms whose images lie 12.2 Å apart. There, at one mean-value k-point, away from Γ, VASP relaxed eight defect structures with PBEsol, and then, with r²SCAN, the best at each charge that the defect held. A relaxation stops, often at its first step in the second functional, once it is predicted to gain under 4 meV more in the first or 8 meV in the second, and that gain is counted. One that runs out of steps may have up to 50 meV left. The size correction (after Kumagai and Oba) uses a static permittivity of 10.8 to 11.8 by axis, from our DFT code's perturbation theory with r²SCAN. That functional gives this crystal a direct gap of only 0.33 eV, so the permittivity is a rough one, from a coarse k-mesh that avoids the points of high symmetry.", "Only the nearest neighbours are listed, so longer bonds may be left out.", "The remaining notes are on the crystal's structure and ground state.", "r²SCAN puts Cu's and Ag's filled d levels too high, so such a compound's gap is typically 0.6 to 1.1 eV too narrow, and can close."], "caution": "Some of these results are doubtful; see the notes after them.", "structure": {"cell": {"a": 7.853, "b": 6.719, "c": 6.43}, "sites": [["Cu", "4b", 0.2504, 0.1677, 0], ["Cd", "2a", 0, 0.3335, 0.5015], ["Sn", "2a", 0, 0.6737, 0.9994], ["S", "2a", 0, 0.3235, 0.8981], ["S", "2a", 0, 0.6951, 0.3787], ["S", "4b", 0.257, 0.1477, 0.3573]], "relaxed_in": "r²SCAN", "starting_structure": "a guess, made by putting other elements into a known structure and scaling its cell"}, "values": {"host_band_gap_eV": 1.13, "stable_charges": [0, -1], "transition_levels": [{"charges": "0/-1", "above_valence_band_eV": 0.07, "below_conduction_band_eV": 1.06, "kind": "shallow acceptor"}], "formation_energy_with_fermi_level_at_valence_band_top_eV": {"0": 0.87, "-1": 0.95}, "formation_energy_with_fermi_level_in_mid_gap_eV": 0.38, "growth_for_these_energies": {"favours_the_defect": "most", "chemical_potentials_from_elements_at_0_K_eV": {"Al": -2.21, "Sn": -0.14}, "in_equilibrium_with": ["the phases into which the crystal would decompose, in its place", "solid SnS from the Materials Project", "solid Cu₃SnS₄ from Alexandria", "solid CuAlS₂ from the Materials Project"]}}, "ground_state": {"method": "r²SCAN", "program": "our DFT code", "energy_above_hull_meV_per_atom": 9, "magnetic_order": "none"}, "notes_on_the_results": {"notes": ["Aligned by the mean electrostatic potential, HSE06's valence-band top lies 0.66 eV below r²SCAN's, and its conduction-band bottom 0.13 eV above r²SCAN's, whose gap is 0.34 eV with the supercell's settings. These values leave out spin–orbit coupling, which narrows the ground state's gap by 0.02 eV. Unless it is said below, a deep level stays put while those edges move, so its depth changes by that edge's shift.", "The level (0/−1) is shallow: no deeper state of its hole was found by a search that began in PBEsol, and a hydrogen-like model with a calculated band mass of 0.66 free-electron masses binds it by roughly 0.072 eV.", "At a charge of −1, it has 4 S at 2.27 Å, where Sn had 4 S at 2.44 Å.", "These energies put the crystal 9 meV per atom above its competing phases of other formulas, which is within the functional's error, so it is taken as level with them, which narrows the chemical potentials' range or fixes them.", "With the Fermi level less than 0.19 eV below the conduction-band bottom its energy is below zero, so it would form until it had pushed the Fermi level back.", "Another form of this crystal is 3 meV per atom lower, so this one may be unstable to a distortion that this supercell can't hold."]}, "run_times": {"this_property": ["Our DFT code, r²SCAN single point (16 atoms, 36 k-points): 21 s on 4 vCPUs (Intel Xeon).", "Our DFT code, HSE06 single point with band energies (16 atoms, 54 k-points, bands at 1 k-point): 5.2 min on 16 vCPUs (Intel Xeon).", "Our DFT code, r²SCAN single point with band energies (16 atoms, 64 k-points, bands at 4 k-points): 25 s on 4 vCPUs (Intel Xeon).", "Our DFT code, r²SCAN DFPT permittivity and Born charges with their ground state (16 atoms, 36 k-points): 6.5 min on 16 vCPUs (Intel Xeon).", "Our DFT code, r²SCAN DFPT Γ-point phonons with their ground state (16 atoms, 36 k-points): 57 min on 16 vCPUs (Intel Xeon).", "pydefect, finite-size charge corrections, 7 runs: 2 to 3 s each on 4 vCPUs (AMD EPYC), summing to 18 s.", "Its runs, timed or not, include those on the perfect crystal, and any on an element, but not those behind its hull of competing phases."]}}